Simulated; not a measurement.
{"formula": "RuAl2", "space_group": "Fddd", "property": "vacancy", "of": {"defect": "Al vacancy", "charge": 0}, "method": {"name": "r²SCAN supercell, relaxed in a fixed cell", "program": "dft", "known_error": "In 25 pure metals the vacancy's energy was 0.3 eV from the measured one on average and up to 1.1 eV off, and five vacancies other than O's in compounds with a gap were 0.2 to 1.1 eV too low; no alloy or metallic compound was checked, and of magnetic compounds only two oxides, whose O vacancies were 0.3 and 0.9 eV too high."}, "notes": ["Only the neutral defect was calculated, though in a crystal with a gap a charged one may cost less.", "The remaining notes are on the crystal's structure and ground state.", "In an intermetallic compound, boride, carbide or silicide of a transition metal, the gap in r²SCAN can be too wide as well as too narrow."], "structure": {"origin_choice": 2, "cell": {"a": 4.706, "b": 7.979, "c": 8.783}, "sites": [["Ru", "8a", 0.125, 0.125, 0.125], ["Al", "16f", 0.125, 0.454, 0.125]], "relaxed_in": "r²SCAN", "starting_structure": "a calculated one from the Materials Project"}, "values": {"formation_energy_with_its_atom_put_in_its_element_eV": null, "element_as": null, "change_of_net_moment_muB": null}, "ground_state": {"method": "r²SCAN", "program": "dft", "energy_above_hull_meV_per_atom": 0, "magnetic_order": "none"}, "notes_on_the_results": {"notes": ["Its energy isn't settled. The electrons or holes that it frees crowd the bands of so small a supercell, which can make its energy far too high. In a supercell of 96 atoms that repeats every 11.9 Å, the calculation gave 1.52 eV for the vacancy, against fcc Al (space group Fm-3m). That is after 1.91 eV was taken off, by an estimate, for electrons or holes that crowd the bands. A lone vacancy's energy in this crystal may be very different, so nothing here counts as a value. A learned potential (PET-OMat) gave DFT its first guess."]}, "run_times": {"this_property": ["The learned potential PET-OMat, relaxations of a supercell with a vacancy (95 atoms, 1 defect position): 27 s on 16 vCPUs (Intel Xeon).", "r²SCAN relaxation in a fixed cell, 2 runs (2×2×2 k-mesh, 4 steps): 2.7 min (96 atoms) and 4.1 min (95 atoms) on 16 vCPUs (AMD EPYC).", "r²SCAN single point, 4 runs (95 atoms): from 29 s (2×2×2 k-mesh) to 3.1 min (32 k-points) on 16 vCPUs, summing to 6.9 min.", "r²SCAN single point (6 atoms, 128 k-points): 3 s on 4 vCPUs (Intel Xeon).", "Together these used 3.8 vCPU-hours.", "Its runs, timed or not, include those on the perfect crystal, but not any shared ones behind its element's energy."]}}